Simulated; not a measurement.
{"formula": "CaMgSi2O6", "space_group": "C2/c", "property": "Bader charges", "method": {"name": "r²SCAN, with Bader's analysis of the density", "program": "our DFT code", "known_error": "In our tests on over 100 crystals, our DFT code's and VASP's mean charges of an element differed by 0.01 e in the median, and by about 0.3 e at most, in perchlorates, where our DFT code's match a calculation with all the electrons."}, "notes": ["Sites are numbered by element in the order of the structure's list, and are given only where an element's atoms differ by 0.05 e or more.", "A Bader charge is not an oxidation state: in a salt it's usually smaller, and in an alloy it also counts how the atoms share the space.", "Our own script averages the atoms' charges, and gives any maximum of the density on a bond between two like atoms of a non-metal or metalloid to those atoms.", "The remaining notes are on the crystal's structure and ground state.", "A crystal with this formula and space group has been made, but this one began from another, predicted structure, and needn't have the same arrangement of atoms.", "The gap in r²SCAN is typically 20 to 30% too narrow, by our tests."], "structure": {"cell": {"a": 10.279, "b": 9.494, "c": 5.51, "beta": 112.22}, "sites": [["Ca", "4e", 0, 0.1065, 0.25], ["Mg", "4e", 0, 0.7484, 0.25], ["Si", "8f", 0.2044, 0.4161, 0.1759], ["O", "8f", 0.1148, 0.274, 0.1232], ["O", "8f", 0.1262, 0.0996, 0.6934], ["O", "8f", 0.1588, 0.4813, 0.8741]], "relaxed_in": "r²SCAN", "starting_structure": "a calculated one from the Alexandria database"}, "values": {"mean_charges_e": {"Ca": 1.61, "Mg": 1.77, "Si": 3.33, "O": -1.67}, "charges_of_unlike_sites_e": {"O1": -1.65, "O2": -1.66, "O3": -1.71}, "mean_basin_volumes_Å3": {"Ca": 11.4, "Mg": 5.2, "Si": 2.8, "O": 17.0}}, "ground_state": {"method": "r²SCAN", "program": "our DFT code", "energy_above_hull_meV_per_atom": 80, "magnetic_order": "none"}, "notes_on_the_results": {"notes": ["The remaining notes are on the crystal's structure and ground state.", "The crystal lies 80 meV per atom above another structure of this formula, a measured one (COD 1000007) in space group C2/c too but with its atoms arranged differently."]}, "run_times": {"this_property": ["Our DFT code, r²SCAN single point with Bader charges (20 atoms, 168 k-points): 18 s on 16 vCPUs (Intel Xeon)."]}}